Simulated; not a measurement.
{"formula": "Ca(VO)2(PO4)2", "space_group": "Fdd2", "property": "lattice thermal conductivity", "of": {"temperature_K": 300}, "method": {"name": "the phonons' Boltzmann equation with three-phonon, four-phonon and isotope scattering but none by spins, and wave-like tunnelling between branches, on forces from r²SCAN+U", "program": "The DFT code, phono3py 4.13 and FourPhonon 1.3, with our own scripts for the force constants", "known_error": "In our test of r²SCAN near 300 K on 44 crystals that are bonded in three dimensions, it lay typically 13% above single crystals' measured values and 50% above polycrystals', and one in ten was off by a factor of 2. None of those was a metal or a magnet, or held hydrogen."}, "notes": ["The conductivity is a mean over directions, for the perfect lattice as it is at 0 K, whether or not that survives to this temperature.", "The force constants were fitted to the forces in 70 randomly displaced supercells, with Born charges found by perturbation theory with PBEsol+U, on the crystal as relaxed in that, with a U of 2.4 eV on V.", "The forces are those of the ferromagnetic state that was calculated, at 0 K. Heat that the spins carry is left out, and so is their scattering of phonons. That scattering would lower the lattice's part, above all where the spins are disordered. In our test at 300 K, MnF₂, MnO and MnTe, and NiO and Fe₂O₃ with a U, came out at 0.7 to 1.4 times their measured conductivities, but Cr₂O₃ at 3.4 times.", "The strongest bonds set the cubic forces' share, which says little of a loosely held atom.", "The carriers' medians are weighted by the heat that each mode carries, and that of the free path needn't be the product of the other two. These medians follow whichever modes still carry the heat, so more scattering can raise them.", "Branches are counted from the lowest at each wavevector.", "The phonons' mesh has 180 wavevectors, and a listed mode's share of the heat is that of all its equivalent wavevectors together. The modes nearest Γ also stand for the longer waves that the mesh misses, so their shares, and those of the lowest frequencies, depend on the mesh. The four-phonon rates are sampled at random, so the lifetime and share of a mode that is scattered mostly that way can be far off.", "Tunnelling between branches is in the conductivity, and is left out of the shares of the heat and of the medians.", "An element's sites are numbered in the order in which the structure lists them.", "The heat capacity and the diffusivity too are the vibrations' alone.", "Wavevectors q are in the reciprocal axes of the conventional cell.", "The remaining notes are on the crystal's structure and ground state.", "r²SCAN+U can choose the wrong magnetic order, or give one to a crystal that really has none.", "A U can give moments to a compound with one d electron that really has none, as it does the metal SrVO₃, and VO₂, whose ions really pair."], "caution": "The crystal's structure or ground state is in some doubt; see the notes after the results.", "values": {"conductivity_W_per_m_K": 3.6, "conductivity_by_axis_W_per_m_K": {"a": 3.1, "b": 3.1, "c": 4.6}, "isotopically_pure_conductivity_W_per_m_K": 3.6, "conductivity_in_100_nm_grains_W_per_m_K": 2.8, "conductivity_by_axis_within_one_100_nm_grain_W_per_m_K": {"a": 2.5, "b": 2.3, "c": 3.5}, "frequency_below_which_heat_is_carried_in_100_nm_grains_cm-1": {"50%": 85, "90%": 362}, "percent_of_heat_by_the_lowest_three_branches_in_100_nm_grains": 59, "lattice_thermal_diffusivity_mm2_per_s": 1.5, "isochoric_heat_capacity_MJ_per_m3_K": 2.48, "heat_carriers": {"median_free_path_nm": 24, "median_speed_km_per_s": 3.9, "median_lifetime_ps": 6.2, "percent_of_heat_capacity_that_carries_half_the_heat": 0.48}, "frequency_below_which_heat_is_carried_cm-1": {"50%": 76, "90%": 269}, "percent_of_heat_by_frequency_cm-1": {"0 to 50": 24, "50 to 100": 45, "100 to 150": 8, "150 to 200": 8, "200 to 250": 3, "250 to 300": 2, "300 to 350": 1, "350 to 400": 1, "400 to 450": 1, "450 to 500": 0, "over 500": 5}, "percent_of_heat_by_branch": {"1": 32, "2": 21, "3": 18, "4": 1, "5": 1, "6": 1, "7 to 90": 26}, "modes_that_carry_the_most_heat": [{"branch": 3, "at": "q = (0, 0, 1/5)", "equivalent_wavevectors": 2, "frequency_cm-1": 76, "speed_km_per_s": 7.8, "lifetime_ps": 12, "percent_of_heat": 6.5}, {"branch": 1, "at": "q = (0, 1/3, 0)", "equivalent_wavevectors": 2, "frequency_cm-1": 31, "speed_km_per_s": 4.3, "lifetime_ps": 45, "percent_of_heat": 5.1}, {"branch": 1, "at": "q = (0, 0, 1/5)", "equivalent_wavevectors": 2, "frequency_cm-1": 40, "speed_km_per_s": 4.4, "lifetime_ps": 29, "percent_of_heat": 5.1}, {"branch": 3, "at": "q = (1/3, 0, 0)", "equivalent_wavevectors": 2, "frequency_cm-1": 63, "speed_km_per_s": 6.3, "lifetime_ps": 11, "percent_of_heat": 4.1}, {"branch": 2, "at": "q = (0, 1/3, 0)", "equivalent_wavevectors": 2, "frequency_cm-1": 32, "speed_km_per_s": 4.2, "lifetime_ps": 37, "percent_of_heat": 4.1}, {"branch": 1, "at": "q = (1/3, 1/3, 1/5)", "equivalent_wavevectors": 8, "frequency_cm-1": 58, "speed_km_per_s": 3.8, "lifetime_ps": 10, "percent_of_heat": 3.9}, {"branch": 1, "at": "q = (1/3, 0, 0)", "equivalent_wavevectors": 2, "frequency_cm-1": 44, "speed_km_per_s": 4.4, "lifetime_ps": 21, "percent_of_heat": 3.8}, {"branch": 3, "at": "q = (0, 1/3, 1/5)", "equivalent_wavevectors": 4, "frequency_cm-1": 91, "speed_km_per_s": 7.3, "lifetime_ps": 3.4, "percent_of_heat": 2.5}], "heat_capacity_weighted_anharmonic_linewidth_percent_of_frequency": 2.3, "cubic_forces_at_classical_thermal_displacements_percent_of_harmonic": 13, "four_phonon_percent_of_heat_carrying_phonons_scattering": 17, "tunnelling_percent_of_conductivity": 18}, "structure": {"cell": {"a": 11.671, "b": 15.824, "c": 7.207}, "sites": [["Ca", "8a", 0, 0, 0], ["V", "16b", 0.1112, 0.1186, 0.6063], ["P", "16b", 0.0004, 0.2077, 0.9951], ["O", "16b", 0.0006, 0.0831, 0.493], ["O", "16b", 0.0116, 0.1481, 0.8286], ["O", "16b", 0.0137, 0.3493, 0.6661], ["O", "16b", 0.1049, 0.2338, 0.4774], ["O", "16b", 0.108, 0.264, 0.012]], "relaxed_in": "r²SCAN+U (U = 1 eV on V)", "starting_structure": "a measured one from the Crystallography Open Database"}, "ground_state": {"method": "r²SCAN+U", "program": "dft", "energy_above_hull_meV_per_atom": 0, "magnetic_order": "ferromagnetic", "kind_of_order_is_decided_in_this_method": false}, "notes_on_the_results": {"notes": ["The conductivity would be 22% higher without four-phonon scattering, and 2% higher in the relaxation-time approximation.", "Our own correction for the longest sound waves, which phono3py's mesh samples poorly, gives 17% of the conductivity.", "The grains' walls are taken to scatter every phonon. The conductivity in grains includes 0.66 W/(m K) of tunnelling, which was calculated again with the walls' scattering added to the modes' widths. The values by axis within one grain include tunnelling.", "Tunnelling isn't calculated again for the mean values without four-phonon scattering and with one isotope of each element, but is held at 0.66 W/(m K).", "By the fitted force constants, the lowest optical mode at Γ is 96 cm⁻¹, with 64% of its kinetic energy on O (25% on O2 and 25% on O3) and 27% on V; and the lowest mode of the waves that double the cell, at the zone-boundary point q = (0, 1, 0), is 70 cm⁻¹, with 49% of its kinetic energy on O (13% on O2 and 13% on O3), 25% on V and 18% on Ca. A mode can be low because its atoms are heavy, so these shares needn't show which atom is held most loosely.", "A separate calculation of its harmonic spectrum, by frozen waves, found no imaginary mode at its own wavevectors.", "The remaining notes are on the crystal's structure and ground state.", "The magnetic order is undecided, since the lowest states are too close to rank with confidence.", "The gap depends on the order: in r²SCAN+U and on the same k-points, another state, with opposed spins and no net moment, has a gap that is 0.09 eV wider."]}, "run_times": {"this_property": ["Drawing of randomly displaced supercells: 3 s on 4 vCPUs (AMD EPYC).", "r²SCAN+U single point, 74 runs (spin-polarised): from 33 s (90 atoms, 6 k-points) to 3.4 min (150 atoms, 12 k-points) on 16 vCPUs, summing to 98 min.", "PBEsol+U single point, 2 runs (30 atoms, 32 k-points, spin-polarised): 29 to 41 s each on 4 vCPUs (AMD EPYC).", "PBEsol+U single point (30 atoms, 135 k-points, spin-polarised): 30 s on 16 vCPUs (AMD EPYC).", "PBEsol+U search for the lowest filling of the orbitals (30 atoms, 12 k-points, spin-polarised, light settings): 22 s on 4 vCPUs (AMD EPYC).", "PBEsol+U relaxation (30 atoms, 32 k-points, spin-polarised, 6 steps): 22 s on 16 vCPUs (AMD EPYC).", "PBEsol+U single point with band energies, 3 runs (30 atoms, 135 k-points, spin-polarised): from 32 s (bands at 6 k-points) to 72 s (bands at 64 k-points) on 16 vCPUs (AMD EPYC), summing to 2.4 min.", "PBEsol+U DFPT permittivity and Born charges with their ground state (30 atoms, 48 k-points, 96-point k-mesh for the field's response in a reduced basis, spin-polarised): 6.3 min on 16 vCPUs (AMD EPYC).", "phono3py and FourPhonon, phonon Boltzmann transport with three-phonon scattering and randomly sampled four-phonon processes, after a fit of force constants to given forces (30 atoms, 180 three-phonon q-points): 9.7 min on 16 vCPUs (AMD EPYC).", "Together these used 31 vCPU-hours."]}}